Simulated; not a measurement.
{"series": "A film of polar (Pca2₁) Hf₀.₅Zr₀.₅O₂ (001), 8 cation planes thick, at the polar bulk's lattice, between Si-ended CoSi₂(001) electrodes", "what_changes": "the amount of O at the top face", "about": "These values are gathered from the members' own records, and the series may have further members that aren't given here. A pair of members is compared in the methods that have both. The methods disagree on it if two put it in opposite orders, each by more than any stated margin, and it's otherwise too close to tell if one is within that margin. Signs are counted likewise. A percentage is null where the mean size is within the margin. Agreement between methods doesn't show that they're right.", "quantities": [{"quantity": "the electron barrier at the top electrode, with the polarisation pointing towards it, with HSE06's band edges, in eV", "methods_and_checks": ["Each is a shorted, periodic stack at 0 K, relaxed in r²SCAN+rVV10 in VASP from one domain, with interfaces that the learned potential PET-MAD proposed. The other methods are single points on that structure. The electrodes are strained onto the film, by amounts and in cells that can differ between members. An alloy is one ordered arrangement. A stack with an electrode of pure Fe, Co or Ni has collinear spin, and any other has no spin, even if it's magnetic. A barrier is the distance from the Fermi level to the film's band edge, extrapolated to its outermost cations along the straight line of the electrostatic potential at its middle's atoms, whose slope is the field. In a polar (001) fluorite that line is fitted with a tail from each face, which falls to 31% a plane, so its field is the one that the middle would have without the faces' distortions. The values with HSE06's edges are r²SCAN+rVV10's, moved by HSE06's shift of the edge in the film's bulk, so for one bulk their changes are r²SCAN+rVV10's own. These ideal interfaces miss our marks against measured ones, which are rough, oxidised and full of defects. Our 52 barriers with HSE06's edges are a mean of 0.6 eV (28%) off, counting three that we couldn't calculate as wholly wrong, and their changes between electrodes 0.47 eV (94%), with 71% of signs right. In GaN the Fermi level always came out too near the valence band, by up to 1.2 eV. In our own tests, HSE06 in the whole stack differed from its edges alone by a mean of 0.15 eV, and by up to 0.7 (25%). An electrode twice as thick moved two stacks' barriers by up to 0.07 eV (3%), and Quantum ESPRESSO matched VASP's PBEsol barriers to a mean of 0.01 eV (under 1%). Faces of nearly the same energy can have very different barriers, and the search can miss a lower one. Between HfO₂, Hf₀.₅Zr₀.₅O₂ and ZrO₂ on one electrode, beyond the usual shift between those films, 30% of the barriers differed by over 0.25 eV (14% of their mean), and the worst by 2.5 eV, which can reverse the change on switching. So such a difference may come from the face that was found, and not from the film or electrode."], "members": [{"member": "1 O removed for each outermost cation", "note": "The film is reconstructed at the face that the polarisation points towards, which can move a barrier by several tenths of an eV. It has doubts on a barrier that electrons in the film probably pin.", "HSE06's edges on r²SCAN+rVV10's line-up": 0.84}, {"member": "1/2 O removed for each outermost cation", "HSE06's edges on r²SCAN+rVV10's line-up": 1.73}, {"member": "no change", "HSE06's edges on r²SCAN+rVV10's line-up": 1.93}, {"member": "1/2 O added for each outermost cation", "HSE06's edges on r²SCAN+rVV10's line-up": 1.46}, {"member": "1 O added for each outermost cation", "note": "It has doubts on a distorted electrode and the k-mesh.", "HSE06's edges on r²SCAN+rVV10's line-up": 1.59}]}, {"quantity": "the electron barrier at the top electrode, with the polarisation pointing towards it, in eV", "methods_and_checks": ["Each is a shorted, periodic stack at 0 K, relaxed in r²SCAN+rVV10 in VASP from one domain, with interfaces that the learned potential PET-MAD proposed. The other methods are single points on that structure. The electrodes are strained onto the film, by amounts and in cells that can differ between members. An alloy is one ordered arrangement. A stack with an electrode of pure Fe, Co or Ni has collinear spin, and any other has no spin, even if it's magnetic. A barrier is the distance from the Fermi level to the film's band edge, extrapolated to its outermost cations along the straight line of the electrostatic potential at its middle's atoms, whose slope is the field. In a polar (001) fluorite that line is fitted with a tail from each face, which falls to 31% a plane, so its field is the one that the middle would have without the faces' distortions. These ideal interfaces miss our marks against measured ones, which are rough, oxidised and full of defects. Our 52 barriers with HSE06's edges are a mean of 0.6 eV (28%) off, counting three that we couldn't calculate as wholly wrong, and their changes between electrodes 0.47 eV (94%), with 71% of signs right. In GaN the Fermi level always came out too near the valence band, by up to 1.2 eV. In our own tests, HSE06 in the whole stack differed from its edges alone by a mean of 0.15 eV, and by up to 0.7 (25%). An electrode twice as thick moved two stacks' barriers by up to 0.07 eV (3%), and Quantum ESPRESSO matched VASP's PBEsol barriers to a mean of 0.01 eV (under 1%). Faces of nearly the same energy can have very different barriers, and the search can miss a lower one. Between HfO₂, Hf₀.₅Zr₀.₅O₂ and ZrO₂ on one electrode, beyond the usual shift between those films, 30% of the barriers differed by over 0.25 eV (14% of their mean), and the worst by 2.5 eV, which can reverse the change on switching. So such a difference may come from the face that was found, and not from the film or electrode."], "members": [{"member": "1 O removed for each outermost cation", "note": "The film is reconstructed at the face that the polarisation points towards, which can move a barrier by several tenths of an eV. It has doubts on a barrier that electrons in the film probably pin.", "r²SCAN+rVV10": 0.42, "PBEsol": 0.39, "LDA": 0.36, "RPBE": 0.39, "TASK": 0.43}, {"member": "1/2 O removed for each outermost cation", "r²SCAN+rVV10": 1.3, "PBEsol": 1.12, "LDA": 1.06, "RPBE": 1.16, "TASK": 1.58}, {"member": "no change", "r²SCAN+rVV10": 1.51, "PBEsol": 1.28, "LDA": 1.21, "RPBE": 1.35, "TASK": 1.88}, {"member": "1/2 O added for each outermost cation", "r²SCAN+rVV10": 1.04, "PBEsol": 0.88, "LDA": 0.82, "RPBE": 0.93, "TASK": 1.33}, {"member": "1 O added for each outermost cation", "note": "It has doubts on a distorted electrode and the k-mesh.", "r²SCAN+rVV10": 1.16, "PBEsol": 0.96, "LDA": 0.89, "RPBE": 1.02, "TASK": 1.47}], "agreement": {"margin": 0.05, "all methods": {"on_each_member's_sign": {"agree": 5, "disagree": 0}, "on_each_pair's_order": {"agree": 10, "disagree": 0}}, "PBEsol against r²SCAN+rVV10": {"on_each_member's_sign": {"agree": 5, "disagree": 0}, "on_each_pair's_order": {"agree": 10, "disagree": 0}, "mean_difference": -0.16, "mean_absolute_difference_as_percent_of_the_mean_size": 14.7, "mean_absolute_difference_in_changes_between_members_as_percent_of_their_mean_size": 18.0}, "LDA against r²SCAN+rVV10": {"on_each_member's_sign": {"agree": 5, "disagree": 0}, "on_each_pair's_order": {"agree": 10, "disagree": 0}, "mean_difference": -0.218, "mean_absolute_difference_as_percent_of_the_mean_size": 20.1, "mean_absolute_difference_in_changes_between_members_as_percent_of_their_mean_size": 21.7}, "RPBE against r²SCAN+rVV10": {"on_each_member's_sign": {"agree": 5, "disagree": 0}, "on_each_pair's_order": {"agree": 10, "disagree": 0}, "mean_difference": -0.116, "mean_absolute_difference_as_percent_of_the_mean_size": 10.7, "mean_absolute_difference_in_changes_between_members_as_percent_of_their_mean_size": 11.9}, "TASK against r²SCAN+rVV10": {"on_each_member's_sign": {"agree": 5, "disagree": 0}, "on_each_pair's_order": {"agree": 10, "disagree": 0}, "mean_difference": 0.252, "mean_absolute_difference_as_percent_of_the_mean_size": 23.2, "mean_absolute_difference_in_changes_between_members_as_percent_of_their_mean_size": 30.7}}}, {"quantity": "the electron barrier at the top electrode, with the polarisation pointing away from it, with HSE06's band edges, in eV", "methods_and_checks": ["Each is a shorted, periodic stack at 0 K, relaxed in r²SCAN+rVV10 in VASP from one domain, with interfaces that the learned potential PET-MAD proposed. The other methods are single points on that structure. The electrodes are strained onto the film, by amounts and in cells that can differ between members. An alloy is one ordered arrangement. A stack with an electrode of pure Fe, Co or Ni has collinear spin, and any other has no spin, even if it's magnetic. A barrier is the distance from the Fermi level to the film's band edge, extrapolated to its outermost cations along the straight line of the electrostatic potential at its middle's atoms, whose slope is the field. In a polar (001) fluorite that line is fitted with a tail from each face, which falls to 31% a plane, so its field is the one that the middle would have without the faces' distortions. The values with HSE06's edges are r²SCAN+rVV10's, moved by HSE06's shift of the edge in the film's bulk, so for one bulk their changes are r²SCAN+rVV10's own. These ideal interfaces miss our marks against measured ones, which are rough, oxidised and full of defects. Our 52 barriers with HSE06's edges are a mean of 0.6 eV (28%) off, counting three that we couldn't calculate as wholly wrong, and their changes between electrodes 0.47 eV (94%), with 71% of signs right. In GaN the Fermi level always came out too near the valence band, by up to 1.2 eV. In our own tests, HSE06 in the whole stack differed from its edges alone by a mean of 0.15 eV, and by up to 0.7 (25%). An electrode twice as thick moved two stacks' barriers by up to 0.07 eV (3%), and Quantum ESPRESSO matched VASP's PBEsol barriers to a mean of 0.01 eV (under 1%). Faces of nearly the same energy can have very different barriers, and the search can miss a lower one. Between HfO₂, Hf₀.₅Zr₀.₅O₂ and ZrO₂ on one electrode, beyond the usual shift between those films, 30% of the barriers differed by over 0.25 eV (14% of their mean), and the worst by 2.5 eV, which can reverse the change on switching. So such a difference may come from the face that was found, and not from the film or electrode."], "members": [{"member": "1 O removed for each outermost cation", "note": "The film is reconstructed at the face that the polarisation points towards, which can move a barrier by several tenths of an eV. It has doubts on a barrier that electrons in the film probably pin.", "HSE06's edges on r²SCAN+rVV10's line-up": 1.92}, {"member": "1/2 O removed for each outermost cation", "HSE06's edges on r²SCAN+rVV10's line-up": 2.19}, {"member": "no change", "HSE06's edges on r²SCAN+rVV10's line-up": 1.97}, {"member": "1/2 O added for each outermost cation", "HSE06's edges on r²SCAN+rVV10's line-up": 2.99}, {"member": "1 O added for each outermost cation", "note": "It has doubts on a distorted electrode and the k-mesh.", "HSE06's edges on r²SCAN+rVV10's line-up": 1.83}]}, {"quantity": "the electron barrier at the top electrode, with the polarisation pointing away from it, in eV", "methods_and_checks": ["Each is a shorted, periodic stack at 0 K, relaxed in r²SCAN+rVV10 in VASP from one domain, with interfaces that the learned potential PET-MAD proposed. The other methods are single points on that structure. The electrodes are strained onto the film, by amounts and in cells that can differ between members. An alloy is one ordered arrangement. A stack with an electrode of pure Fe, Co or Ni has collinear spin, and any other has no spin, even if it's magnetic. A barrier is the distance from the Fermi level to the film's band edge, extrapolated to its outermost cations along the straight line of the electrostatic potential at its middle's atoms, whose slope is the field. In a polar (001) fluorite that line is fitted with a tail from each face, which falls to 31% a plane, so its field is the one that the middle would have without the faces' distortions. These ideal interfaces miss our marks against measured ones, which are rough, oxidised and full of defects. Our 52 barriers with HSE06's edges are a mean of 0.6 eV (28%) off, counting three that we couldn't calculate as wholly wrong, and their changes between electrodes 0.47 eV (94%), with 71% of signs right. In GaN the Fermi level always came out too near the valence band, by up to 1.2 eV. In our own tests, HSE06 in the whole stack differed from its edges alone by a mean of 0.15 eV, and by up to 0.7 (25%). An electrode twice as thick moved two stacks' barriers by up to 0.07 eV (3%), and Quantum ESPRESSO matched VASP's PBEsol barriers to a mean of 0.01 eV (under 1%). Faces of nearly the same energy can have very different barriers, and the search can miss a lower one. Between HfO₂, Hf₀.₅Zr₀.₅O₂ and ZrO₂ on one electrode, beyond the usual shift between those films, 30% of the barriers differed by over 0.25 eV (14% of their mean), and the worst by 2.5 eV, which can reverse the change on switching. So such a difference may come from the face that was found, and not from the film or electrode."], "members": [{"member": "1 O removed for each outermost cation", "note": "The film is reconstructed at the face that the polarisation points towards, which can move a barrier by several tenths of an eV. It has doubts on a barrier that electrons in the film probably pin.", "r²SCAN+rVV10": 1.49, "PBEsol": 1.26, "LDA": 1.18, "RPBE": 1.33, "TASK": 1.85}, {"member": "1/2 O removed for each outermost cation", "r²SCAN+rVV10": 1.77, "PBEsol": 1.5, "LDA": 1.43, "RPBE": 1.59, "TASK": 2.14}, {"member": "no change", "r²SCAN+rVV10": 1.55, "PBEsol": 1.3, "LDA": 1.22, "RPBE": 1.37, "TASK": 1.88}, {"member": "1/2 O added for each outermost cation", "r²SCAN+rVV10": 2.57, "PBEsol": 2.2, "LDA": 2.12, "RPBE": 2.29, "TASK": 3.03}, {"member": "1 O added for each outermost cation", "note": "It has doubts on a distorted electrode and the k-mesh.", "r²SCAN+rVV10": 1.41, "PBEsol": 1.19, "LDA": 1.14, "RPBE": 1.26, "TASK": 1.73}], "agreement": {"margin": 0.05, "all methods": {"on_each_member's_sign": {"agree": 5, "disagree": 0}, "on_each_pair's_order": {"agree": 8, "disagree": 0, "too_close_to_tell": 2}}, "PBEsol against r²SCAN+rVV10": {"on_each_member's_sign": {"agree": 5, "disagree": 0}, "on_each_pair's_order": {"agree": 9, "disagree": 0, "too_close_to_tell": 1}, "mean_difference": -0.268, "mean_absolute_difference_as_percent_of_the_mean_size": 15.2, "mean_absolute_difference_in_changes_between_members_as_percent_of_their_mean_size": 13.1}, "LDA against r²SCAN+rVV10": {"on_each_member's_sign": {"agree": 5, "disagree": 0}, "on_each_pair's_order": {"agree": 8, "disagree": 0, "too_close_to_tell": 2}, "mean_difference": -0.34, "mean_absolute_difference_as_percent_of_the_mean_size": 19.3, "mean_absolute_difference_in_changes_between_members_as_percent_of_their_mean_size": 15.0}, "RPBE against r²SCAN+rVV10": {"on_each_member's_sign": {"agree": 5, "disagree": 0}, "on_each_pair's_order": {"agree": 9, "disagree": 0, "too_close_to_tell": 1}, "mean_difference": -0.19, "mean_absolute_difference_as_percent_of_the_mean_size": 10.8, "mean_absolute_difference_in_changes_between_members_as_percent_of_their_mean_size": 10.8}, "TASK against r²SCAN+rVV10": {"on_each_member's_sign": {"agree": 5, "disagree": 0}, "on_each_pair's_order": {"agree": 9, "disagree": 0, "too_close_to_tell": 1}, "mean_difference": 0.368, "mean_absolute_difference_as_percent_of_the_mean_size": 20.9, "mean_absolute_difference_in_changes_between_members_as_percent_of_their_mean_size": 12.3}}}, {"quantity": "the upward polarisation in the film's middle, as a share of the bulk's at the same strain, after relaxing from the upward state", "methods_and_checks": ["Each is a shorted, periodic stack at 0 K, relaxed in r²SCAN+rVV10 in VASP from one domain, with interfaces that the learned potential PET-MAD proposed. The other methods are single points on that structure. The electrodes are strained onto the film, by amounts and in cells that can differ between members. An alloy is one ordered arrangement. A stack with an electrode of pure Fe, Co or Ni has collinear spin, and any other has no spin, even if it's magnetic. The barriers' changes on switching also miss our mark. Eight are a mean of 0.7 eV (130%) from measured ones, which is worse than guessing no change. SrRuO₃'s screening length on BaTiO₃ is 2.1 and 3.4 times two measured ones. An electrode twice as thick moved two stacks' changes by 0.05 eV (14 and 10%). Faces of nearly the same energy can have very different barriers, and the search can miss a lower one. Between HfO₂, Hf₀.₅Zr₀.₅O₂ and ZrO₂ on one electrode, beyond the usual shift between those films, 30% of the barriers differed by over 0.25 eV (14% of their mean), and the worst by 2.5 eV, which can reverse the change on switching. So such a difference may come from the face that was found, and not from the film or electrode."], "members": [{"member": "1 O removed for each outermost cation", "note": "The film is reconstructed at the face that the polarisation points towards, which can move a barrier by several tenths of an eV. It has doubts on a barrier that electrons in the film probably pin.", "r²SCAN+rVV10": 0.82}, {"member": "1/2 O removed for each outermost cation", "r²SCAN+rVV10": 0.97}, {"member": "no change", "r²SCAN+rVV10": 1.01}, {"member": "1/2 O added for each outermost cation", "r²SCAN+rVV10": 0.93}, {"member": "1 O added for each outermost cation", "note": "It has doubts on a distorted electrode and the k-mesh.", "r²SCAN+rVV10": 0.95}]}, {"quantity": "the downward polarisation in the film's middle, as a share of the bulk's at the same strain, after relaxing from the downward state", "methods_and_checks": ["Each is a shorted, periodic stack at 0 K, relaxed in r²SCAN+rVV10 in VASP from one domain, with interfaces that the learned potential PET-MAD proposed. The other methods are single points on that structure. The electrodes are strained onto the film, by amounts and in cells that can differ between members. An alloy is one ordered arrangement. A stack with an electrode of pure Fe, Co or Ni has collinear spin, and any other has no spin, even if it's magnetic. The barriers' changes on switching also miss our mark. Eight are a mean of 0.7 eV (130%) from measured ones, which is worse than guessing no change. SrRuO₃'s screening length on BaTiO₃ is 2.1 and 3.4 times two measured ones. An electrode twice as thick moved two stacks' changes by 0.05 eV (14 and 10%). Faces of nearly the same energy can have very different barriers, and the search can miss a lower one. Between HfO₂, Hf₀.₅Zr₀.₅O₂ and ZrO₂ on one electrode, beyond the usual shift between those films, 30% of the barriers differed by over 0.25 eV (14% of their mean), and the worst by 2.5 eV, which can reverse the change on switching. So such a difference may come from the face that was found, and not from the film or electrode."], "members": [{"member": "1 O removed for each outermost cation", "note": "The film is reconstructed at the face that the polarisation points towards, which can move a barrier by several tenths of an eV. It has doubts on a barrier that electrons in the film probably pin.", "r²SCAN+rVV10": 1.01}, {"member": "1/2 O removed for each outermost cation", "r²SCAN+rVV10": 0.96}, {"member": "1/2 O added for each outermost cation", "r²SCAN+rVV10": 0.83}, {"member": "1 O added for each outermost cation", "note": "It has doubts on a distorted electrode and the k-mesh.", "r²SCAN+rVV10": 1.02}]}, {"quantity": "the top electrode's electron barrier with the polarisation pointing away from it, less that with it pointing towards it, in eV", "methods_and_checks": ["Each is a shorted, periodic stack at 0 K, relaxed in r²SCAN+rVV10 in VASP from one domain, with interfaces that the learned potential PET-MAD proposed. The other methods are single points on that structure. The electrodes are strained onto the film, by amounts and in cells that can differ between members. An alloy is one ordered arrangement. A stack with an electrode of pure Fe, Co or Ni has collinear spin, and any other has no spin, even if it's magnetic. A barrier is the distance from the Fermi level to the film's band edge, extrapolated to its outermost cations along the straight line of the electrostatic potential at its middle's atoms, whose slope is the field. In a polar (001) fluorite that line is fitted with a tail from each face, which falls to 31% a plane, so its field is the one that the middle would have without the faces' distortions. A cubic electrode on a perovskite starts from one registry in both polarities, and otherwise each polarity has its own lowest interfaces. A change in their bonding can outweigh the imperfect screening, and reverse the sign. The barriers' changes on switching also miss our mark. Eight are a mean of 0.7 eV (130%) from measured ones, which is worse than guessing no change. SrRuO₃'s screening length on BaTiO₃ is 2.1 and 3.4 times two measured ones. An electrode twice as thick moved two stacks' changes by 0.05 eV (14 and 10%). Faces of nearly the same energy can have very different barriers, and the search can miss a lower one. Between HfO₂, Hf₀.₅Zr₀.₅O₂ and ZrO₂ on one electrode, beyond the usual shift between those films, 30% of the barriers differed by over 0.25 eV (14% of their mean), and the worst by 2.5 eV, which can reverse the change on switching. So such a difference may come from the face that was found, and not from the film or electrode."], "members": [{"member": "1 O removed for each outermost cation", "note": "The film is reconstructed at the face that the polarisation points towards, which can move a barrier by several tenths of an eV. It has doubts on a barrier that electrons in the film probably pin.", "r²SCAN+rVV10": 1.08, "PBEsol": 0.87, "LDA": 0.82, "RPBE": 0.94, "TASK": 1.41}, {"member": "1/2 O removed for each outermost cation", "r²SCAN+rVV10": 0.47, "PBEsol": 0.38, "LDA": 0.38, "RPBE": 0.42, "TASK": 0.56}, {"member": "no change", "r²SCAN+rVV10": 0.04, "PBEsol": 0.02, "LDA": 0.0, "RPBE": 0.02, "TASK": 0.0}, {"member": "1/2 O added for each outermost cation", "r²SCAN+rVV10": 1.52, "PBEsol": 1.32, "LDA": 1.3, "RPBE": 1.36, "TASK": 1.7}, {"member": "1 O added for each outermost cation", "note": "It has doubts on a distorted electrode and the k-mesh.", "r²SCAN+rVV10": 0.25, "PBEsol": 0.23, "LDA": 0.25, "RPBE": 0.23, "TASK": 0.25}], "agreement": {"margin": 0.05, "all methods": {"on_each_member's_sign": {"agree": 4, "disagree": 0, "too_close_to_tell": 1}, "on_each_pair's_order": {"agree": 10, "disagree": 0}}, "PBEsol against r²SCAN+rVV10": {"on_each_member's_sign": {"agree": 4, "disagree": 0, "too_close_to_tell": 1}, "on_each_pair's_order": {"agree": 10, "disagree": 0}, "mean_difference": -0.108, "mean_absolute_difference_as_percent_of_the_mean_size": 16.1, "mean_absolute_difference_in_changes_between_members_as_percent_of_their_mean_size": 14.8}, "LDA against r²SCAN+rVV10": {"on_each_member's_sign": {"agree": 4, "disagree": 0, "too_close_to_tell": 1}, "on_each_pair's_order": {"agree": 10, "disagree": 0}, "mean_difference": -0.122, "mean_absolute_difference_as_percent_of_the_mean_size": 18.2, "mean_absolute_difference_in_changes_between_members_as_percent_of_their_mean_size": 18.5}, "RPBE against r²SCAN+rVV10": {"on_each_member's_sign": {"agree": 4, "disagree": 0, "too_close_to_tell": 1}, "on_each_pair's_order": {"agree": 10, "disagree": 0}, "mean_difference": -0.078, "mean_absolute_difference_as_percent_of_the_mean_size": 11.6, "mean_absolute_difference_in_changes_between_members_as_percent_of_their_mean_size": 10.6}, "TASK against r²SCAN+rVV10": {"on_each_member's_sign": {"agree": 4, "disagree": 0, "too_close_to_tell": 1}, "on_each_pair's_order": {"agree": 10, "disagree": 0}, "mean_difference": 0.112, "mean_absolute_difference_as_percent_of_the_mean_size": 19.0, "mean_absolute_difference_in_changes_between_members_as_percent_of_their_mean_size": 24.3}}}, {"quantity": "the top electrode's effective screening length, in Å", "methods_and_checks": ["Each is a shorted, periodic stack at 0 K, relaxed in r²SCAN+rVV10 in VASP from one domain, with interfaces that the learned potential PET-MAD proposed. The other methods are single points on that structure. The electrodes are strained onto the film, by amounts and in cells that can differ between members. An alloy is one ordered arrangement. A stack with an electrode of pure Fe, Co or Ni has collinear spin, and any other has no spin, even if it's magnetic. A barrier is the distance from the Fermi level to the film's band edge, extrapolated to its outermost cations along the straight line of the electrostatic potential at its middle's atoms, whose slope is the field. In a polar (001) fluorite that line is fitted with a tail from each face, which falls to 31% a plane, so its field is the one that the middle would have without the faces' distortions. The effective screening length is ε₀ times the barrier's change on switching, over the displacement field's. A cubic electrode on a perovskite starts from one registry in both polarities, and otherwise each polarity has its own lowest interfaces. A change in their bonding can outweigh the imperfect screening, and reverse the sign. The barriers' changes on switching also miss our mark. Eight are a mean of 0.7 eV (130%) from measured ones, which is worse than guessing no change. SrRuO₃'s screening length on BaTiO₃ is 2.1 and 3.4 times two measured ones. An electrode twice as thick moved two stacks' changes by 0.05 eV (14 and 10%). Faces of nearly the same energy can have very different barriers, and the search can miss a lower one. Between HfO₂, Hf₀.₅Zr₀.₅O₂ and ZrO₂ on one electrode, beyond the usual shift between those films, 30% of the barriers differed by over 0.25 eV (14% of their mean), and the worst by 2.5 eV, which can reverse the change on switching. So such a difference may come from the face that was found, and not from the film or electrode."], "members": [{"member": "1 O removed for each outermost cation", "note": "The film is reconstructed at the face that the polarisation points towards, which can move a barrier by several tenths of an eV. It has doubts on a barrier that electrons in the film probably pin.", "r²SCAN+rVV10": 0.097}, {"member": "1/2 O removed for each outermost cation", "r²SCAN+rVV10": 0.039}, {"member": "no change", "r²SCAN+rVV10": 0.003}, {"member": "1/2 O added for each outermost cation", "r²SCAN+rVV10": 0.145}, {"member": "1 O added for each outermost cation", "note": "It has doubts on a distorted electrode and the k-mesh.", "r²SCAN+rVV10": 0.02}]}, {"quantity": "the built-in voltage, as the top's electron barrier less the bottom's at no displacement field, in V", "methods_and_checks": ["Each is a shorted, periodic stack at 0 K, relaxed in r²SCAN+rVV10 in VASP from one domain, with interfaces that the learned potential PET-MAD proposed. The other methods are single points on that structure. The electrodes are strained onto the film, by amounts and in cells that can differ between members. An alloy is one ordered arrangement. A stack with an electrode of pure Fe, Co or Ni has collinear spin, and any other has no spin, even if it's magnetic. A barrier is the distance from the Fermi level to the film's band edge, extrapolated to its outermost cations along the straight line of the electrostatic potential at its middle's atoms, whose slope is the field. In a polar (001) fluorite that line is fitted with a tail from each face, which falls to 31% a plane, so its field is the one that the middle would have without the faces' distortions. The four built-in voltages that we checked against measurements were a mean of 1.3 V (about 190%) off, and two had the wrong sign. Faces of nearly the same energy can have very different barriers, and the search can miss a lower one. Between HfO₂, Hf₀.₅Zr₀.₅O₂ and ZrO₂ on one electrode, beyond the usual shift between those films, 30% of the barriers differed by over 0.25 eV (14% of their mean), and the worst by 2.5 eV, which can reverse the change on switching. So such a difference may come from the face that was found, and not from the film or electrode."], "members": [{"member": "1 O removed for each outermost cation", "note": "The film is reconstructed at the face that the polarisation points towards, which can move a barrier by several tenths of an eV. It has doubts on a barrier that electrons in the film probably pin.", "r²SCAN+rVV10": -0.54, "PBEsol": -0.44, "LDA": -0.41, "RPBE": -0.47, "TASK": -0.71}, {"member": "1/2 O removed for each outermost cation", "r²SCAN+rVV10": -0.01, "PBEsol": -0.01, "LDA": 0.01, "RPBE": -0.01, "TASK": -0.04}, {"member": "1/2 O added for each outermost cation", "r²SCAN+rVV10": 0.27, "PBEsol": 0.24, "LDA": 0.24, "RPBE": 0.24, "TASK": 0.3}, {"member": "1 O added for each outermost cation", "note": "It has doubts on a distorted electrode and the k-mesh.", "r²SCAN+rVV10": -0.2, "PBEsol": -0.16, "LDA": -0.17, "RPBE": -0.18, "TASK": -0.23}], "agreement": {"margin": 0.05, "all methods": {"on_each_member's_sign": {"agree": 3, "disagree": 0, "too_close_to_tell": 1}, "on_each_pair's_order": {"agree": 6, "disagree": 0}}, "PBEsol against r²SCAN+rVV10": {"on_each_member's_sign": {"agree": 3, "disagree": 0, "too_close_to_tell": 1}, "on_each_pair's_order": {"agree": 6, "disagree": 0}, "mean_difference": 0.0275, "mean_absolute_difference_as_percent_of_the_mean_size": 16.7, "mean_absolute_difference_in_changes_between_members_as_percent_of_their_mean_size": 16.4}, "LDA against r²SCAN+rVV10": {"on_each_member's_sign": {"agree": 3, "disagree": 0, "too_close_to_tell": 1}, "on_each_pair's_order": {"agree": 6, "disagree": 0}, "mean_difference": 0.0375, "mean_absolute_difference_as_percent_of_the_mean_size": 20.6, "mean_absolute_difference_in_changes_between_members_as_percent_of_their_mean_size": 18.7}, "RPBE against r²SCAN+rVV10": {"on_each_member's_sign": {"agree": 3, "disagree": 0, "too_close_to_tell": 1}, "on_each_pair's_order": {"agree": 6, "disagree": 0}, "mean_difference": 0.015, "mean_absolute_difference_as_percent_of_the_mean_size": 11.8, "mean_absolute_difference_in_changes_between_members_as_percent_of_their_mean_size": 12.2}, "TASK against r²SCAN+rVV10": {"on_each_member's_sign": {"agree": 3, "disagree": 0, "too_close_to_tell": 1}, "on_each_pair's_order": {"agree": 6, "disagree": 0}, "mean_difference": -0.05, "mean_absolute_difference_as_percent_of_the_mean_size": 25.5, "mean_absolute_difference_in_changes_between_members_as_percent_of_their_mean_size": 22.9}}}, {"quantity": "the energy polarised upwards less downwards, in J/m²", "methods_and_checks": ["Each is a shorted, periodic stack at 0 K, relaxed in r²SCAN+rVV10 in VASP from one domain, with interfaces that the learned potential PET-MAD proposed. The other methods are single points on that structure. The electrodes are strained onto the film, by amounts and in cells that can differ between members. An alloy is one ordered arrangement. A stack with an electrode of pure Fe, Co or Ni has collinear spin, and any other has no spin, even if it's magnetic. These energies have no measured values to be checked against. Faces of nearly the same energy can have very different barriers, and the search can miss a lower one. Between HfO₂, Hf₀.₅Zr₀.₅O₂ and ZrO₂ on one electrode, beyond the usual shift between those films, 30% of the barriers differed by over 0.25 eV (14% of their mean), and the worst by 2.5 eV, which can reverse the change on switching. So such a difference may come from the face that was found, and not from the film or electrode."], "members": [{"member": "1 O removed for each outermost cation", "note": "The film is reconstructed at the face that the polarisation points towards, which can move a barrier by several tenths of an eV. It has doubts on a barrier that electrons in the film probably pin.", "r²SCAN+rVV10": 0.93, "PBEsol": 0.86, "LDA": 0.87, "RPBE": 0.76}, {"member": "1/2 O removed for each outermost cation", "r²SCAN+rVV10": 0.17, "PBEsol": 0.17, "LDA": 0.21, "RPBE": 0.09}, {"member": "1/2 O added for each outermost cation", "r²SCAN+rVV10": 0.03, "PBEsol": 0.0, "LDA": -0.03, "RPBE": 0.04}, {"member": "1 O added for each outermost cation", "note": "It has doubts on a distorted electrode and the k-mesh.", "r²SCAN+rVV10": -0.11, "PBEsol": -0.11, "LDA": -0.08, "RPBE": -0.2}], "agreement": {"margin": 0.03, "all methods": {"on_each_member's_sign": {"agree": 3, "disagree": 0, "too_close_to_tell": 1}, "on_each_pair's_order": {"agree": 6, "disagree": 0}}, "PBEsol against r²SCAN+rVV10": {"on_each_member's_sign": {"agree": 3, "disagree": 0, "too_close_to_tell": 1}, "on_each_pair's_order": {"agree": 6, "disagree": 0}, "mean_difference": -0.025, "mean_absolute_difference_as_percent_of_the_mean_size": 8.1, "mean_absolute_difference_in_changes_between_members_as_percent_of_their_mean_size": 7.4}, "LDA against r²SCAN+rVV10": {"on_each_member's_sign": {"agree": 3, "disagree": 0, "too_close_to_tell": 1}, "on_each_pair's_order": {"agree": 6, "disagree": 0}, "mean_difference": -0.0125, "mean_absolute_difference_as_percent_of_the_mean_size": 15.3, "mean_absolute_difference_in_changes_between_members_as_percent_of_their_mean_size": 12.0}, "RPBE against r²SCAN+rVV10": {"on_each_member's_sign": {"agree": 3, "disagree": 0, "too_close_to_tell": 1}, "on_each_pair's_order": {"agree": 6, "disagree": 0}, "mean_difference": -0.0825, "mean_absolute_difference_as_percent_of_the_mean_size": 28.2, "mean_absolute_difference_in_changes_between_members_as_percent_of_their_mean_size": 16.9}}}, {"quantity": "the energy of the change, with the film polarised upwards, in eV for each atom or OH added, removed or replaced, against the gases' molecules", "methods_and_checks": ["Each is a shorted, periodic stack at 0 K, relaxed in r²SCAN+rVV10 in VASP from one domain, with interfaces that the learned potential PET-MAD proposed. The other methods are single points on that structure. The electrodes are strained onto the film, by amounts and in cells that can differ between members. An alloy is one ordered arrangement. A stack with an electrode of pure Fe, Co or Ni has collinear spin, and any other has no spin, even if it's magnetic. These energies have no measured values to be checked against. Faces of nearly the same energy can have very different barriers, and the search can miss a lower one. Between HfO₂, Hf₀.₅Zr₀.₅O₂ and ZrO₂ on one electrode, beyond the usual shift between those films, 30% of the barriers differed by over 0.25 eV (14% of their mean), and the worst by 2.5 eV, which can reverse the change on switching. So such a difference may come from the face that was found, and not from the film or electrode."], "members": [{"member": "1 O removed for each outermost cation", "note": "The film is reconstructed at the face that the polarisation points towards, which can move a barrier by several tenths of an eV. It has doubts on a barrier that electrons in the film probably pin.", "r²SCAN+rVV10": 4.78, "PBEsol": 4.42, "LDA": 4.9, "RPBE": 3.86}, {"member": "1/2 O removed for each outermost cation", "r²SCAN+rVV10": 4.84, "PBEsol": 4.51, "LDA": 5.02, "RPBE": 3.89}, {"member": "1/2 O added for each outermost cation", "r²SCAN+rVV10": -4.04, "PBEsol": -3.74, "LDA": -4.22, "RPBE": -3.25}, {"member": "1 O added for each outermost cation", "note": "It has doubts on a distorted electrode and the k-mesh.", "r²SCAN+rVV10": -4.56, "PBEsol": -4.26, "LDA": -4.71, "RPBE": -3.75}], "agreement": {"margin": 0.05, "all methods": {"on_each_member's_sign": {"agree": 4, "disagree": 0}, "on_each_pair's_order": {"agree": 5, "disagree": 0, "too_close_to_tell": 1}}, "PBEsol against r²SCAN+rVV10": {"on_each_member's_sign": {"agree": 4, "disagree": 0}, "on_each_pair's_order": {"agree": 6, "disagree": 0}, "mean_difference": -0.0225, "mean_absolute_difference_as_percent_of_the_mean_size": 7.1, "mean_absolute_difference_in_changes_between_members_as_percent_of_their_mean_size": 7.1}, "LDA against r²SCAN+rVV10": {"on_each_member's_sign": {"agree": 4, "disagree": 0}, "on_each_pair's_order": {"agree": 6, "disagree": 0}, "mean_difference": -0.0075, "mean_absolute_difference_as_percent_of_the_mean_size": 3.5, "mean_absolute_difference_in_changes_between_members_as_percent_of_their_mean_size": 3.6}, "RPBE against r²SCAN+rVV10": {"on_each_member's_sign": {"agree": 4, "disagree": 0}, "on_each_pair's_order": {"agree": 5, "disagree": 0, "too_close_to_tell": 1}, "mean_difference": -0.0675, "mean_absolute_difference_as_percent_of_the_mean_size": 19.0, "mean_absolute_difference_in_changes_between_members_as_percent_of_their_mean_size": 18.9}}}, {"quantity": "the energy of the change, with the film polarised downwards, in eV for each atom or OH added, removed or replaced, against the gases' molecules", "methods_and_checks": ["Each is a shorted, periodic stack at 0 K, relaxed in r²SCAN+rVV10 in VASP from one domain, with interfaces that the learned potential PET-MAD proposed. The other methods are single points on that structure. The electrodes are strained onto the film, by amounts and in cells that can differ between members. An alloy is one ordered arrangement. A stack with an electrode of pure Fe, Co or Ni has collinear spin, and any other has no spin, even if it's magnetic. These energies have no measured values to be checked against. Faces of nearly the same energy can have very different barriers, and the search can miss a lower one. Between HfO₂, Hf₀.₅Zr₀.₅O₂ and ZrO₂ on one electrode, beyond the usual shift between those films, 30% of the barriers differed by over 0.25 eV (14% of their mean), and the worst by 2.5 eV, which can reverse the change on switching. So such a difference may come from the face that was found, and not from the film or electrode."], "members": [{"member": "1 O removed for each outermost cation", "note": "The film is reconstructed at the face that the polarisation points towards, which can move a barrier by several tenths of an eV. It has doubts on a barrier that electrons in the film probably pin.", "r²SCAN+rVV10": 4.01, "PBEsol": 3.71, "LDA": 4.18, "RPBE": 3.23}, {"member": "1/2 O removed for each outermost cation", "r²SCAN+rVV10": 4.56, "PBEsol": 4.22, "LDA": 4.68, "RPBE": 3.73}, {"member": "1/2 O added for each outermost cation", "r²SCAN+rVV10": -4.08, "PBEsol": -3.74, "LDA": -4.17, "RPBE": -3.31}, {"member": "1 O added for each outermost cation", "note": "It has doubts on a distorted electrode and the k-mesh.", "r²SCAN+rVV10": -4.47, "PBEsol": -4.16, "LDA": -4.64, "RPBE": -3.58}], "agreement": {"margin": 0.05, "all methods": {"on_each_member's_sign": {"agree": 4, "disagree": 0}, "on_each_pair's_order": {"agree": 6, "disagree": 0}}, "PBEsol against r²SCAN+rVV10": {"on_each_member's_sign": {"agree": 4, "disagree": 0}, "on_each_pair's_order": {"agree": 6, "disagree": 0}, "mean_difference": 0.0025, "mean_absolute_difference_as_percent_of_the_mean_size": 7.5, "mean_absolute_difference_in_changes_between_members_as_percent_of_their_mean_size": 7.5}, "LDA against r²SCAN+rVV10": {"on_each_member's_sign": {"agree": 4, "disagree": 0}, "on_each_pair's_order": {"agree": 6, "disagree": 0}, "mean_difference": 0.0075, "mean_absolute_difference_as_percent_of_the_mean_size": 3.2, "mean_absolute_difference_in_changes_between_members_as_percent_of_their_mean_size": 3.5}, "RPBE against r²SCAN+rVV10": {"on_each_member's_sign": {"agree": 4, "disagree": 0}, "on_each_pair's_order": {"agree": 6, "disagree": 0}, "mean_difference": 0.0125, "mean_absolute_difference_as_percent_of_the_mean_size": 19.1, "mean_absolute_difference_in_changes_between_members_as_percent_of_their_mean_size": 19.1}}}]}